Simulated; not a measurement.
{"formula": "Cs2WS4", "space_group": "Pnma", "property": "surface energy and band edges", "of": {"face": "(0 0 1)", "termination": "Cs, with 2 S at 0.25 Å beneath it as cut"}, "method": {"name": "r²SCAN+rVV10 on a slab, with HSE06 for the band edges that are marked so", "program": "dft", "known_error": "In our tests on ten faces, ionisation energies were on average 0.4 eV off in HSE06 and 0.8 in r²SCAN, and up to 1.1 and 1.7 too low (MgO), and seven faces' affinities 0.3 and 0.4 eV off on average, and up to 0.9 and 1.2; the surface energy is untested."}, "notes": ["The cut breaks 16.6 Cs–S (3.52 to 4.04 Å) bonds per nm², for the two new faces together.", "The slab is bare and stoichiometric. A learned potential (PET-OMat) chose its cut and starting positions, from which r²SCAN+rVV10 relaxed it, with its middle held. A reconstruction may have been missed.", "The values leave out spin–orbit coupling.", "The remaining notes are on the crystal's structure and ground state.", "The gap in r²SCAN+rVV10 is typically 20 to 30% too narrow, by our tests."], "values": {"surface_energy_J_per_m2": 0.2, "ionisation_energy_eV": 5.22, "electron_affinity_eV": 2.82, "ionisation_energy_hse06_eV": 5.54, "electron_affinity_hse06_eV": 2.54, "gap_at_face_eV": 2.4, "tensile_surface_stress_averaged_over_directions_N_per_m": 0.1, "outer_atoms_move_out_from_slab_middle_A": {"Cs": 0.03}}, "structure": {"cell": {"a": 10.023, "b": 7.22, "c": 12.746}, "sites": [["Cs", "4c", 0.0371, 0.25, 0.1687], ["Cs", "4c", 0.3409, 0.25, 0.8964], ["W", "4c", 0.2512, 0.25, 0.5784], ["S", "4c", 0.2085, 0.25, 0.4098], ["S", "4c", 0.4677, 0.25, 0.6066], ["S", "8d", 0.1618, 0.0034, 0.6492]], "relaxed_in": "r²SCAN+rVV10", "starting_structure": "a measured one from the Crystallography Open Database", "slab": {"atoms": 56, "thickness_A": 25.5, "surface_cell": {"a": 7.22, "b": 10.02, "gamma": 90.0}}}, "ground_state": {"method": "r²SCAN+rVV10", "program": "dft", "energy_above_hull_meV_per_atom": 0, "magnetic_order": "none"}, "run_times": {"this_property": ["The learned potential PET-OMat, first guess at the structure, which DFT may not use (28 atoms): 10 s on 4 vCPUs (AMD EPYC).", "The learned potential PET-OMat, screening and relaxations of candidate slabs, 3 runs (at most 128 atoms): from 82 s (1 face) to 9.6 min (13 faces) on 16 vCPUs, summing to 13 min.", "r²SCAN+rVV10 relaxation in a fixed cell (28 atoms, 6 k-points, cell with vacuum, 6 steps): 95 s on 4 vCPUs (Intel Xeon 6975P-C).", "r²SCAN+rVV10 relaxation in a fixed cell, 9 runs (cell with vacuum): from 40 s (56 atoms, 3 k-points, 5 steps) to 94 s (84 atoms, 6 k-points, 5 steps) on 16 vCPUs (AMD EPYC), summing to 8.7 min.", "r²SCAN+rVV10 single point, 4 runs (28 atoms): from 26 s (4 k-points, cell with vacuum) to 58 s (6 k-points, cell with vacuum) on 4 vCPUs, summing to 2.4 min.", "r²SCAN+rVV10 single point, 14 runs: from 12 s (28 atoms, 24 k-points) to 62 s (84 atoms, 6 k-points, cell with vacuum) on 16 vCPUs (AMD EPYC), summing to 7.2 min.", "r²SCAN+rVV10 single point with band energies, 6 runs: from 12 s (28 atoms, 18 k-points, bands at 1 k-point) to 2.2 min (84 atoms, 6 k-points, bands at 14 k-points, cell with vacuum) on 16 vCPUs (AMD EPYC), summing to 8.9 min.", "r²SCAN+rVV10 single point with band energies (28 atoms, 12 k-points, bands at 1 k-point): 25 s on 4 vCPUs (AMD EPYC).", "HSE06 single point with band energies (28 atoms, 8 k-points, bands at 1 k-point): 24 s on 32 vCPUs (AMD EPYC).", "HSE06 single point, 5 runs (cell with vacuum): from 39 s (28 atoms, 4 k-points) to 1.7 min (56 atoms, 2 k-points) on 16 vCPUs (AMD EPYC), summing to 5.4 min.", "Together these used 12 vCPU-hours.", "These runs were for 5 cuts of its faces together."]}}